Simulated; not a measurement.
{"formula": "Ti2Pt8Ge", "space_group": "Immm", "property": "plasma frequency and Fermi velocity", "method": {"name": "r²SCAN", "program": "The DFT code and BoltzTraP2 26.3.1", "known_error": "In our tests on 28 metals, its plasma frequencies missed the measured ones by 13% in the median and were mostly too high, most of all in the magnets Fe and FeSn, at 1.7 and 2.6 times the measured."}, "notes": ["BoltzTraP2 interpolated the bands from 4098 irreducible k-points. The sums over the Fermi surface are at 300 K, without spin–orbit coupling. The plasma frequency is Drude's, unscreened. All electrons are taken to have one mean free path λ, which isn't calculated. Correlations that make electrons heavier are left out."], "values": {"plasma_frequency_eV": 2.04, "rms_fermi_velocity_1e5_m_per_s": 3.52, "resistivity_times_mean_free_path_1e-16_ohm_m2": 49.0, "lowest_plasma_frequency_eV": 1.87, "highest_plasma_frequency_eV": 2.33, "resistivity_times_mean_free_path_along_best_axis_1e-16_ohm_m2": 34.3, "resistivity_times_mean_free_path_along_worst_axis_1e-16_ohm_m2": 72.1}, "structure": {"cell": {"a": 4.456, "b": 5.679, "c": 13.506}, "sites": [["Ti", "4i", 0, 0, 0.1885], ["Pt", "4g", 0, 0.2409, 0], ["Pt", "4j", 0.5, 0, 0.3145], ["Pt", "8l", 0, 0.262, 0.3617], ["Ge", "2c", 0.5, 0.5, 0]], "relaxed_in": "r²SCAN", "starting_structure": "a calculated one from the Alexandria database"}, "ground_state": {"method": "r²SCAN", "program": "dft", "energy_above_hull_meV_per_atom": 85, "magnetic_order": "none"}, "notes_on_the_results": {"notes": ["The plasma frequency is 2.33 eV along a, 1.89 along b and 1.87 along c, with a root mean square of 2.04. On their own k-mesh, these sums have 0.20 states per eV and atom at the Fermi level.", "The resistivity times λ is 34.3 × 10⁻¹⁶ Ω m² along a, 54.7 along c and 72.1 along b, with a harmonic mean of 49.0."]}, "run_times": {"this_property": ["r²SCAN single point with band energies, 13 runs (11 atoms, 240 k-points): from 18 s (bands at 93 k-points) to 39 s (bands at 1,025 k-points) on 16 vCPUs (Intel Xeon), summing to 6.5 min.", "BoltzTraP2, band interpolation and Boltzmann transport, 4 runs (11 atoms, 7 bands): from 3 s (93 irreducible k-points) to 14 s (1,513 irreducible k-points) on 4 vCPUs (AMD EPYC), summing to 25 s.", "BoltzTraP2, band interpolation and Boltzmann transport (11 atoms, 7 bands, 4,098 irreducible k-points): 89 s on 32 vCPUs (AMD EPYC).", "Together these used 2.6 vCPU-hours."]}}